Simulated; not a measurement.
{"formula": "Ni2Pd4Pt3", "space_group": "C2/m", "property": "magnetic ground state among collinear orders", "method": {"name": "r²SCAN", "program": "dft", "known_error": "On metals of V to Ni other than oxides and halides in our tests, it told rightly whether a magnet has a net moment or is an antiferromagnet in 82 of 96, made strong magnets' net moments 14% too large on average, and gave moments to 13 of 22 that have no magnetic order. Its competing phases and elements may have used any of our builds. Put on one zero, their energies agreed within 0.13 meV per atom in nine of ten, but about one magnetic run in fifty ended in another state."}, "notes": ["The moments are spins alone, and a site's is that within a sphere whose radius is about 0.4 of its atom's shortest bond.", "A label such as Pd1 counts that element's sites, in the structure's order.", "The values with spin–orbit coupling rest on a further run, with no atom moved and the spins started along c. All the others leave it out.", "Moments that are too large can reverse the polarisation's sign, as they do in iron.", "In our tests r²SCAN made most magnetic metals' net moments too large, a few by over half. A weak moment can be several times too large, and even a large one may not be real."], "caution": "Some of these results are doubtful; see the notes after them.", "structure": {"cell": {"a": 11.656, "b": 3.862, "c": 6.057, "beta": 109.11}, "sites": [["Ni", "4i", 0.3339, 0, 0.0017], ["Pd", "4i", 0.2215, 0, 0.3241], ["Pd", "4i", 0.4466, 0, 0.6713], ["Pt", "2a", 0, 0, 0], ["Pt", "4i", 0.118, 0, 0.6872]], "relaxed_in": "r²SCAN", "starting_structure": "a calculated one from the Alexandria database"}, "values": {"magnetic_order": "ferromagnetic", "kind_of_order_is_decided_in_this_method": true, "net_moment_μB_per_formula_unit": 4.32, "magnetisation_T": 0.39, "site_moments_μB": {"Ni": 1.18, "Pd1": 0.27, "Pd2": 0.27, "Pt1": 0.35, "Pt2": 0.37}, "spin_polarisation_at_fermi_level_percent": -32, "with_spin_orbit": {"sizes_of_spin_moments_μB": {"Ni": 1.13, "Pd": 0.22, "Pt": 0.3}, "net_spin_moment_μB_per_formula_unit": 3.8}, "without_it_on_the_same_k_points": {"sizes_of_spin_moments_μB": {"Ni": 1.16, "Pd": 0.25, "Pt": 0.34}, "net_spin_moment_μB_per_formula_unit": 4.1}, "list_of_orders": [{"order": "parallel spins", "energy_meV_per_magnetic_atom": 0}, {"order": "spins opposed in none of the Ni–Ni pairs at 2.74 Å, none at 3.88 Å and all at 6.01 Å", "energy_meV_per_magnetic_atom": 10.2}, {"order": "spins opposed in none of the Ni–Ni pairs at 2.74 Å, all at 3.88 Å and all at 6.01 Å", "energy_meV_per_magnetic_atom": 26}, {"order": "spins opposed in 1/4 of the Ni–Ni pairs at 2.74 Å, half at 3.88 Å and half at 6.01 Å", "energy_meV_per_magnetic_atom": 30}, {"order": "spins opposed in all of the Ni–Ni pairs at 2.74 Å, none at 3.88 Å and all at 6.01 Å", "energy_meV_per_magnetic_atom": 41}]}, "ground_state": {"method": "r²SCAN", "program": "dft", "energy_above_hull_meV_per_atom": 33}, "notes_on_the_results": {"notes": ["By their coarse meshes of k-points, the list's energies can be several meV off.", "The polarisation is averaged over about 0.1 eV, and is negative since it favours the minority spin.", "This is the lowest state found from 15 collinear starts. The list's distances and energies, per Ni, are from rougher runs with fewer k-points, on the structure relaxed from parallel spins. With the two compared states relaxed and with the full k-points, the best other state lies 9.6 meV per Ni higher. The list leaves out further states, from +33 up."]}}